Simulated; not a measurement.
{"formula": "Ti5Te4", "space_group": "I4/m", "property": "electron–phonon coupling and superconductivity", "method": {"name": "An attempt at harmonic phonons and their coupling to the electrons by linear response in r²SCAN, without spin–orbit coupling, and then at the isotropic Eliashberg equations, with an assumed μ* of 0.13, the conventional value (arXiv:cond-mat/9604124), which we take at the phonons' root mean square energy", "program": "dft", "known_error": "In our tests on 39 superconductors it gave 0.3 to 5.5 times the measured transition temperature, and typically 1.3 times, on 20 its λ was typically 1.5 times the value inferred from experiment, and a few metals that hardly superconduct, or don't, got transitions of up to 12 K."}, "notes": ["The DFT code relaxed the crystal again in r²SCAN, where its volume is 6.5% smaller, its cell's proportions change by 4% and its atoms move by up to 0.15 Å. Linear response gave its harmonic phonons and their coupling to the electrons, on a mesh that stands for a supercell 11 Å wide. The electrons' smearing of 0.4 eV, with which the phonons were calculated, can hide a weak charge-density wave. For the sums over the Fermi surface, the phonons and their coupling were interpolated onto a much denser mesh.", "Spin fluctuations are left out, and if they are strong here they would lower the transition, or remove it."], "caution": "Some of these results are doubtful; see the notes after them.", "structure": {"cell": {"a": 10.302, "c": 3.93}, "sites": [["Ti", "2a", 0, 0, 0], ["Ti", "8h", 0.3185, 0.3926, 0], ["Te", "8h", 0.0683, 0.2724, 0]], "relaxed_in": "r²SCAN", "starting_structure": "a measured one from the Crystallography Open Database"}, "values": {"electron_phonon_coupling_lambda": null, "superconducting_temperature_K": null}, "ground_state": {"method": "r²SCAN", "program": "dft", "energy_above_hull_meV_per_atom": 0, "magnetic_order": "antiferromagnetic"}, "notes_on_the_results": {"notes": ["No value is given. The ground state has moments, which a run in PBEsol didn't keep, and this calculation is of the crystal without them.", "The run's numbers follow all the same. They may be far off.", "Coupling: λ = 0.45, with 0.69 states per eV per atom at r²SCAN's Fermi level. The phonons that couple have a logarithmic mean of 14.7 meV and a root mean square of 19.3 meV, so λ⟨ω²⟩ = 168 meV². That product goes inversely as the mass of the atoms that move, so it weighs light atoms most, and compares the strength of scattering only between crystals of like masses. The highest phonon is 33.9 meV.", "Phonons under 15.1 meV give half of λ. By wavevector, the 44% of the zone that couples most strongly gives half. The three lowest of the 27 branches give 24%. By the atoms that move, Ti gives 0.22 and Te gives 0.23.", "Transition: the isotropic Eliashberg equations give 0.59 K with an assumed repulsion of μ* = 0.13 at the phonons' root mean square energy, 1.2 K with 0.10 and 0.25 K with 0.16. McMillan's formula gives 0.71 K, and Allen and Dynes's 0.73 K.", "The anisotropic equations, which let the gap vary over the Fermi surface as it can in a clean crystal, and follow the density of states away from the Fermi level, give 0.67 K. At a quarter of that temperature, the middle 90% of the states at the Fermi level have gaps of 0.074 to 0.125 meV, a spread of 52% of their mean. With a transition under 1 K, that spread is unsure, and isn't among the values.", "The coupling makes the electrons 1 + λ = 1.45 times as heavy, and with that their heat capacity over the temperature is γ = 21.16 mJ/(mol K²) per formula unit. The bands alone give a plasma energy of E = 2.3 eV and a Fermi speed of v = 0.25 × 10⁶ m/s, in the mean over directions. Without defects, the London penetration depth is then ħc√(1 + λ)/E = 105 nm. Mitrović's fit gives a superconducting gap of Δ = 0.0891 meV for the isotropic transition, and so a coherence length of ħv/(πΔ(1 + λ)) = 405 nm.", "With an eighth of the points on the mesh for the Fermi surface, λ comes out 4% higher, and the transition 0.2 K higher. The full mesh's density of states is within 3% of the converged one. The phonons' own mesh wasn't refined. The phonons were calculated directly at none of the wavevectors that would double the primitive cell, so an instability there could be missed.", "The remaining notes are on the crystal's structure and ground state.", "Its volume ends 7% larger than in the measured structure from which it began, which is beyond the usual error.", "Only some starts reach its moments, and DFT often gives such a metal moments that the real one lacks, so this one's may not be real.", "In its magnetic order, a distortion strains the crystal by up to 1.7% and shifts atoms by up to 0.07 Å, which is averaged out in the structure that is given."]}, "run_times": {"this_property": ["r²SCAN single point (9 atoms, 48 k-points): 8 s on 4 vCPUs (AMD EPYC).", "r²SCAN single point (9 atoms, 648 k-points): 10 s on 16 vCPUs (AMD EPYC).", "r²SCAN relaxation (9 atoms, 180 k-points, 6 steps): 10 s on 16 vCPUs (AMD EPYC).", "r²SCAN DFPT electron–phonon coupling with its ground state, Boltzmann resistivity and Eliashberg equations (9 atoms, 9×9×9 k-mesh, 3×3×3 q-mesh, 22×22×22 fine k- and q-mesh): 14 h on 60 vCPUs (Intel Xeon).", "Together these used 843 vCPU-hours."]}}